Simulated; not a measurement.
{"formula": "V2CoGa", "space_group": "P4/mmm", "property": "plasma frequency and Fermi velocity", "method": {"name": "r²SCAN", "program": "The DFT code and BoltzTraP2 26.3.1", "known_error": "In our tests on 28 metals, its plasma frequencies missed the measured ones by 13% in the median and were mostly too high, most of all in the magnets Fe and FeSn, at 1.7 and 2.6 times the measured."}, "notes": ["BoltzTraP2 interpolated the bands from 1195 irreducible k-points. The sums over the Fermi surface are at 300 K, without spin–orbit coupling. The plasma frequency is Drude's, unscreened. All electrons are taken to have one mean free path λ, which isn't calculated. Correlations that make electrons heavier are left out.", "These are the figures of the magnetic order that is given, and can change much with that order.", "The remaining notes are on the crystal's structure and ground state.", "r²SCAN puts the magnetic metals Cr, Fe and Co too low in energy beside many of their compounds, so one that has been made can seem unstable, most of all where that element is among its competing phases.", "r²SCAN can give a metal moments that are too large, or that the real one lacks, and can choose the wrong order."], "values": {"plasma_frequency_eV": 3.95, "rms_fermi_velocity_1e5_m_per_s": 2.99, "resistivity_times_mean_free_path_1e-16_ohm_m2": 10.6, "lowest_plasma_frequency_eV": 3.83, "highest_plasma_frequency_eV": 4.01, "resistivity_times_mean_free_path_along_best_axis_1e-16_ohm_m2": 9.81, "resistivity_times_mean_free_path_along_worst_axis_1e-16_ohm_m2": 12.5}, "structure": {"cell": {"a": 3.62, "c": 3.885}, "sites": [["V", "2e", 0, 0.5, 0.5], ["Co", "1a", 0, 0, 0], ["Ga", "1c", 0.5, 0.5, 0]], "relaxed_in": "r²SCAN", "starting_structure": "a calculated one from the Alexandria database"}, "ground_state": {"method": "r²SCAN", "program": "dft", "energy_above_hull_meV_per_atom": 67, "magnetic_order": "antiferromagnetic"}, "notes_on_the_results": {"notes": ["The plasma frequency is 4.01 eV in the ab plane and 3.83 along c, with a root mean square of 3.95. On their own k-mesh, these sums have 0.85 states per eV and atom at the Fermi level.", "The resistivity times λ is 9.81 × 10⁻¹⁶ Ω m² in the ab plane and 12.5 along c, with a harmonic mean of 10.6."]}, "run_times": {"this_property": ["r²SCAN single point with band energies, 8 runs (8 atoms, 10×10×10 k-mesh, spin-polarised): from 12 s (bands at 75 k-points) to 27 s (bands at 320 k-points) on 16 vCPUs (Intel Xeon), summing to 2.8 min.", "BoltzTraP2, band interpolation and Boltzmann transport, 4 runs (8 atoms): from 5 s (14 bands, 75 irreducible k-points) to 19 s (16 bands, 1,195 irreducible k-points) on 4 vCPUs, summing to 44 s.", "Together these used 48 vCPU-minutes."]}}